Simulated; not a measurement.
{"formula": "Ti4NbCo5", "space_group": "P4/mmm", "property": "magnetic moments under pressure", "method": {"name": "r²SCAN, from cells of slightly less and more volume with the shape and atoms relaxed, at 0 K", "program": "dft", "known_error": "In our tests of r²SCAN on three strongly magnetic metals, the net moment's fall with pressure was within 12% of the measured one in two of them, but three times too small in YFe₂, and in 29 crystals whose d ln m/d ln V was 1 or more, another meta-GGA found no magnetic order in half, and typically differed by a factor of two in the rest."}, "notes": ["The remaining notes are on the crystal's structure and ground state.", "r²SCAN puts the magnetic metals Cr, Fe and Co too low in energy beside many of their compounds, so one that has been made can seem unstable, most of all where that element is among its competing phases.", "r²SCAN can give a metal moments that are too large, or that the real one lacks, and can choose the wrong order."], "values": {"log_moment_slope_with_log_volume": 1.71, "hydrostatic_bulk_modulus_GPa": 167}, "structure": {"cell": {"a": 3.005, "c": 15.066}, "sites": [["Ti", "2g", 0, 0, 0.203], ["Ti", "2g", 0, 0, 0.401], ["Nb", "1a", 0, 0, 0], ["Co", "1d", 0.5, 0.5, 0.5], ["Co", "2h", 0.5, 0.5, 0.1074], ["Co", "2h", 0.5, 0.5, 0.3026]], "relaxed_in": "r²SCAN", "starting_structure": "a calculated one from the Alexandria database"}, "ground_state": {"method": "r²SCAN", "program": "dft", "energy_above_hull_meV_per_atom": 3, "magnetic_order": "ferromagnetic"}, "notes_on_the_results": {"notes": ["With 2% less and more volume (steps of 0.02 in ln V), and the shape and atoms relaxed, in the same magnetic order, the pressure changes by +3.47 and −3.20 GPa, which is a bulk modulus of 167 GPa. Each 1% of volume changes a by 0.33% and c by 0.34%.", "The integral of the spin density's size, which is 0.99 μB per atom, changes by −3.46% when squeezed and by +3.37% when stretched, so d ln m/d ln V is 1.71. The net moment changes by −0.015 and +0.017 μB per formula unit."]}, "run_times": {"this_property": ["r²SCAN relaxation in a fixed cell, 5 runs (10 atoms, 676 k-points, spin-polarised): from 20 s (1 step) to 40 s (3 steps) on 16 vCPUs (Intel Xeon), summing to 2.5 min."]}}